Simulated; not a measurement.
{"molecule": "Ge(vinyl)2", "what": "The cross section and rate for the ionisation of divinylgermanium by electrons, with its polarisability, in the gas", "formula": "C4H6Ge", "ligands": {"vinyl": "vinyl"}, "about": "Each species is calculated as one molecule in vacuum, in its lowest form found. Molecules are chosen to fill series, and some have never been made.", "series": ["The ions of M(vinyl)2, in the gas", "The ions of Ge(vinyl)X, in the gas", "The ions of GeX2, in the gas", "The ions of GeH₂₋ₙ(vinyl)ₙ, in the gas", "The ions of GeMe₂₋ₙ(vinyl)ₙ, in the gas", "The ions of Ge(vinyl)ₙ, in the gas"], "method": {"structure": "The lowest form found of the neutral, a singlet, from starts that the learned potential OrbMol-v2 proposed. It was relaxed in ωB97X-D3(BJ), in PySCF.", "cross_section": "The binary-encounter-Bethe (BEB) model of Kim and Rudd (Phys. Rev. A 50, 3954), a formula with no fitted constant, on the binding and kinetic energies of Hartree–Fock orbitals from PySCF 2.15.1. Those are in def2-TZVP. The level with the largest share (96%) of the orbital that ωB97X-D3(BJ)'s ion lacks is moved to ωB97M-V's vertical ionisation energy, as is any that lies above that, and the others keep Hartree–Fock's energies, which are often too deep. The rates depend strongly on those levels, so they're rougher than the peak. It's the total over all the ions that a collision gives, but leaves out excitation followed by autoionisation. Orbitals of like energies are listed together. Atoms beyond Ne have that basis uncontracted, and SBKJC core potentials, after Huo and Kim (Chem. Phys. Lett. 319, 576). Ionisation from those cores is left out.", "on_G₀W₀'s_levels": "The same sum, on ωB97X-D3(BJ)'s orbitals in that basis, with their binding energies from PySCF's G₀W₀ (density-fitted, by analytic continuation), and with no level moved. Each estimates a band of the photoelectron spectrum, without spin–orbit coupling, though beyond about 20 eV a real band often breaks up into satellites. Levels that DFT puts deeper than 40 eV only keep DFT's energies, and are marked so. A level's make-up is Löwdin's, in the free atoms' orbitals.", "dipole_and_polarisability": "ωB97M-V without its VV10 term, in PySCF, with all electrons in x2c-TZVPPall and diffuse functions. The polarisability is the electronic part alone, from the dipole in small static fields."}, "checks_against_measurements": ["On 13 measured peak cross sections of main-group molecules (etchants, CO2 and halides of Si, Ga, Ge and Sn), BEB on Hartree–Fock's levels is off by a mean of 1.54 Å² (20.6%), and it misses the limits that were set beforehand (20% in values, 50% in their differences, and 85% of those with the right sign). Its mean signed error is -9.8%, and its largest is 3.71 Å². Its differences between related molecules are 38% off, and 10 of the 11 that are clearly not zero have the right sign. On those 13, BEB on G₀W₀'s levels is off by 22.7%, and misses the limits too. On 7 more (alcohols, oxides of nitrogen and C2H2), which are too few to judge, the two are off by 12.5% and 20.6%, or 16.1% and 19.5% with a rough value for SiMe4.", "The rates, and the cross sections away from the peak, aren't checked.", "On 240 measured photoelectron bands up to 20 eV, of 50 small closed-shell molecules with no metal (matched in order), G₀W₀ is off by a mean of 0.24 eV (1.6%) and at most 1.0 eV, which passes the limit of 3% that was set beforehand. On 58 measured first bands of closed shells, many with heavy atoms, G₀W₀ is off by a mean of 0.15 eV (1.3%) and at most 0.5 eV, which passes the limit of 3% that was set beforehand. Radicals' aren't checked.", "On 16 measured polarisabilities (of hydrides, halides, three metallocenes and OsO4), ωB97M-V is off by a mean of 0.31 Å³ (3.6%), which passes the limit of 6% that was set beforehand, as do its trends. It had no case like this one, so this counts as unchecked."], "vertical_ionisation_energy_eV": {"ωB97M-V": 8.33, "PBE0-D3(BJ)": 8.2, "r²SCAN-D4": 8.15, "B2GP-PLYP-D3(BJ)": 8.29, "CCSD(T)": 8.45}, "Hartree–Fock_orbitals_[binding_eV,kinetic_eV,electrons]": [[8.6, 17.6, 2, "moved to the ionisation energy"], [10.2, 25.6, 2], [10.7, 23.4, 2], [11.2, 30.9, 2], [14.5, 25.9, 2], [14.9, 34.0, 2], [16.5, 32.0, 2], [17.2, 25.9, 2], [18.2, 20.8, 2], [20.8, 34.4, 2], [21.8, 30.0, 2], [28.1, 40.0, 4], [305.6, 435.9, 8]], "BEB_cross_section_Å²": {"10 eV": 0.489, "12 eV": 1.56, "15 eV": 3.36, "20 eV": 6.27, "30 eV": 10.3, "50 eV": 13.3, "70 eV": 13.6, "100 eV": 12.9, "200 eV": 9.85, "500 eV": 5.62, "1000 eV": 3.37}, "its_peak": {"eV": 65, "Å²": 13.6}, "BEB_rate_coefficient_for_Maxwellian_electrons_m³_per_s": {"kT = 2 eV": {"value": 7.6e-16, "with_the_methods'_highest_and_lowest_ionisation_energies": [7.2e-16, 8.2e-16]}, "kT = 3 eV": {"value": 4.8e-15, "with_the_methods'_highest_and_lowest_ionisation_energies": [4.6e-15, 5e-15]}, "kT = 5 eV": {"value": 2.5e-14, "with_the_methods'_highest_and_lowest_ionisation_energies": [2.5e-14, 2.6e-14]}, "kT = 10 eV": {"value": 1.1e-13, "with_the_methods'_highest_and_lowest_ionisation_energies": [1.1e-13, 1.1e-13]}}, "on_G₀W₀'s_levels": {"G₀W₀_levels_[binding_eV,kinetic_eV,electrons,make-up]": [[8.5, 19.1, 2, "49% Ge 4p, 23% Ge 4s"], [10.2, 27.6, 2, "98% C 2p"], [10.4, 31.5, 2, "58% C 2p"], [10.7, 25.0, 2, "91% C 2p"], [13.6, 26.8, 2, "48% C 2p, 37% H 1s"], [13.7, 34.8, 2, "63% C 2p, 31% H 1s"], [15.1, 32.4, 2, "67% C 2p, 21% H 1s"], [15.8, 26.2, 2, "68% C 2p, 25% H 1s"], [16.7, 21.1, 2, "59% C 2p, 20% Ge 4s"], [18.6, 35.4, 2, "33% C 2s, 32% H 1s"], [19.4, 29.8, 2, "31% C 2s, 30% C 2p"], [24.2, 40.4, 4, "64% C 2s"], [279.6, 435.4, 8, "99% C 1s", "DFT's"]], "BEB_cross_section_Å²": {"10 eV": 0.394, "12 eV": 1.51, "15 eV": 3.42, "20 eV": 6.73, "30 eV": 11.2, "50 eV": 14.4, "70 eV": 14.7, "100 eV": 13.9, "200 eV": 10.6, "500 eV": 6.01, "1000 eV": 3.59}, "its_peak": {"eV": 64, "Å²": 14.7}, "BEB_rate_coefficient_for_Maxwellian_electrons_m³_per_s": {"kT = 2 eV": 7.2e-16, "kT = 3 eV": 4.8e-15, "kT = 5 eV": 2.6e-14, "kT = 10 eV": 1.2e-13}, "agreement": "Its first level, at 8.51 eV, is 2% above ωB97M-V's vertical ionisation energy. Its peak is 8% above that on Hartree–Fock's levels, and its rate at kT = 3 eV is within 1% of theirs."}, "in_ωB97M-V": {"dipole_moment_D": 0.79, "mean_polarisability_Å³": 13.3}, "atoms_in_ωB97X-D3(BJ)_Å": "Ge 0.000 0.000 0.000; C -2.595 -0.045 -1.179; C -1.785 -0.734 -0.370; H -2.277 0.897 -1.622; H -3.598 -0.378 -1.438; H -2.149 -1.672 0.048; C 1.887 -1.302 1.694; C 0.654 -1.418 1.194; H 2.328 -2.039 2.363; H 2.513 -0.445 1.451; H 0.065 -2.293 1.468", "run_times": ["ωB97X-D3(BJ) relaxations of a neutral species, with its vibrations, and its single points in four functionals and with spin–orbit coupling, and its ions at that structure, its Hartree–Fock orbitals and its dipole in small fields, in PySCF (11 atoms): 779 s on 4 vCPUs (AMD EPYC).", "ωB97X-D3(BJ) single points of a neutral and its cation, with the neutral's Hartree–Fock orbitals and G0W0 levels, in PySCF (11 atoms): 65 s on 4 vCPUs (Intel Xeon)."]}